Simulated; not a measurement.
{"formula": "La4Bi2SeS", "space_group": "Imma", "property": "electric field gradients and quadrupole couplings", "method": {"name": "r²SCAN+rVV10", "program": "dft", "known_error": "In our tests on 74 crystals, 83 quadrupole couplings of various elements lay typically 10% from the measured ones, and within 25% four times in five, though small ones can be far off."}, "notes": ["Spin–orbit coupling is left out, which can move the gradients at and beside Bi. In our tests it moved some heavy elements' by next to nothing, and Bi's in Bi₂Se₃ by over half."], "caution": "Some of these results are doubtful; see the notes after them.", "values": {"sites": null}, "structure": {"cell": {"a": 8.909, "b": 8.921, "c": 12.602}, "sites": [["La", "8h", 0, 0.0184, 0.744], ["La", "8i", 0.2377, 0.25, 0.5097], ["Bi", "4a", 0, 0, 0], ["Bi", "4c", 0.25, 0.25, 0.25], ["Se", "4b", 0, 0, 0.5], ["S", "4d", 0.25, 0.25, 0.75]], "relaxed_in": "r²SCAN+rVV10", "starting_structure": "a calculated one from the Alexandria database"}, "ground_state": {"method": "r²SCAN+rVV10", "program": "dft", "energy_above_hull_meV_per_atom": 44, "magnetic_order": "none"}, "notes_on_the_results": {"notes": ["The gradients are for atoms at rest. Vzz is the tensor's principal value of largest size, in 10²¹ V/m², and η its asymmetry. C_Q is the size of eQVzz/h, for ²⁰⁹Bi, which has spin 9/2 and Q = −422 mb (arXiv:2503.19488). A site's number counts its element's sites in the structure's order. None is given as a value, since a gradient at Bi didn't settle.", "The gradient at Bi1 didn't settle, since its Vzz of about −1.52 changes by 0.43 on a coarser mesh of k-points.", "The gradient at Bi2 didn't settle, since its Vzz of about −1.31 changes by 0.47 on a coarser mesh of k-points.", "Vzz at other sites: La1 −0.81, La2 −0.64 (with η = 0.99, so of unsure sign), Se +1.83, S +0.72.", "At another element's site that isn't called unsure, a coarser mesh of k-points may change the gradient by up to a quarter, or by 0.04 × 10²¹ V/m² where it is small."]}, "run_times": {"this_property": ["r²SCAN+rVV10 single point with electric field gradients, 2 runs (16 atoms, 800 eV cutoff): 71 s (7×7×7 k-mesh) and 98 s (192 k-points) on 16 vCPUs."]}}